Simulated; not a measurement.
{"formula": "NaSn2(PO4)3", "space_group": "R-3", "property": "orbital make-up of the electronic states", "method": {"name": "r²SCAN, with Löwdin's projections of the states", "program": "our DFT code", "known_error": "In our tests on 61 crystals, our DFT code and VASP agreed within 0.05 eV on a centre and 1 point on a share nine times in ten, but another choice of orbitals often changes a share by 10 to 60% of itself, and typically moves a centre by 0.1 eV, or by 0.3 for an early metal's d and 0.7 for a metal's p."}, "notes": ["Our DFT code projects the states on free atoms' orbitals, made orthogonal by Löwdin's method, and our own script averages over energy, so counts and shares are approximate.", "A shell's centre is the mean energy of the middle 80% of its filled states, over all its element's atoms, and its marks are the means around their 10% and 90% points. Its count includes its share of the bonds, so a formally empty shell has one too.", "What a shell has below the lowest energy that is counted, as in the 2s bands of N, O and F, is left out, so its count can be short.", "Energies are from the valence-band top, and states are counted down to −12 eV, or −17 for Sn 5s. A shell may have gaps between its marks, so its centre is a mean and needn't be a level. Weight in a distant band can pull a mark far out, and the centre too.", "The shares of the highest filled and the lowest empty state are means over any states that are degenerate with them. Those within 0.3 eV can differ, since a flatter band nearby can outweigh that state.", "These states are calculated without spin–orbit coupling, which would split Sn 5p.", "The remaining notes are on the crystal's structure and ground state.", "The gap in r²SCAN is typically 20 to 30% too narrow, by our tests."], "caution": "Some of these results are doubtful; see the notes after them.", "structure": {"cell": {"a": 8.577, "c": 22.447}, "sites": [["Na", "3a", 0, 0, 0], ["Na", "3b", 0, 0, 0.5], ["Sn", "6c", 0, 0, 0.1451], ["Sn", "6c", 0, 0, 0.3531], ["P", "18f", 0.0011, 0.2928, 0.7498], ["O", "18f", 0.0037, 0.8032, 0.1925], ["O", "18f", 0.0131, 0.1872, 0.0862], ["O", "18f", 0.0488, 0.2179, 0.6953], ["O", "18f", 0.0569, 0.2049, 0.4113]], "relaxed_in": "r²SCAN", "starting_structure": "a calculated one from the Materials Project"}, "values": {"filled_shells": {"Sn 5s": {"electrons_per_atom": 0.6, "centre_eV": -8.21, "lower_mark_eV": -9.8, "upper_mark_eV": -3.8}, "Sn 5p": {"electrons_per_atom": 0.9, "centre_eV": -5.59, "lower_mark_eV": -8.1, "upper_mark_eV": -2.2}, "P 3p": {"electrons_per_atom": 1.0, "centre_eV": -4.89, "lower_mark_eV": -6.9, "upper_mark_eV": -2.4}, "O 2p": {"electrons_per_atom": 5.1, "centre_eV": -2.56, "lower_mark_eV": -6.7, "upper_mark_eV": -0.3}}, "shares_within_0.3_eV_of_the_valence_band_top_percent": {"O 2p": 98, "the rest": 1}, "shares_within_0.3_eV_of_the_conduction_band_bottom_percent": {"Sn 5s": 42, "O 2p": 12, "Sn 5p": 1, "the rest": 44}, "shares_of_the_highest_filled_state_percent": {"O 2p": 98, "the rest": 1}, "shares_of_the_lowest_empty_state_percent": {"Sn 5s": 42, "O 2p": 10, "the rest": 48}}, "ground_state": {"method": "r²SCAN", "program": "our DFT code", "energy_above_hull_meV_per_atom": 0, "magnetic_order": "none"}, "notes_on_the_results": {"notes": ["The rest of the states lies in shells that aren't named, such as most elements' outer s, or in no orbital, as between the atoms. At the conduction-band bottom it is so large that the named shells are a poor description. Most metals' empty p shells aren't projected on, so their neighbours' counts and shares take in part of that weight."]}, "run_times": {"this_property": ["Our DFT code, r²SCAN single point with density of states (36 atoms, 4×4×4 k-mesh, 8×8×8 k-mesh for the density of states): 60 s on 16 vCPUs (AMD EPYC)."]}}